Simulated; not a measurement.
{"formula": "MgAlF5·2H2O", "space_group": "Imma", "property": "large polarons", "method": {"name": "r²SCAN, by Fröhlich's model and Feynman's solution of it, from the band masses, the Born charges and the vibrations at Γ", "program": "dft", "known_error": "In our tests on six simple semiconductors and halides, the electrons' coupling lay within 20% of the value that follows from measurements in five (listed by Devreese, arXiv:cond-mat/0004497) and was half of it in CuCl (whose measured phonon we took from memory), and holes, edges of d or f bands and compounds of Pb, Bi or Po weren't tested."}, "notes": ["Masses are in electron masses, at the polar phonons' energy from each band edge, and α is the Fröhlich coupling. The model leaves out short-range forces, which can trap a carrier whatever its α.", "Here k is in the reciprocal vectors of the cell that is given.", "The remaining notes are on the crystal's structure and ground state.", "The gap in r²SCAN is typically 20 to 30% too narrow, by our tests."], "caution": "Some of these results are doubtful; see the notes after them.", "values": {"electron_frohlich_coupling": 3.24, "electron_polaron_binding_meV": 248, "electron_polaron_mass_m_e": 1.1, "hole_frohlich_coupling": null, "hole_polaron_binding_meV": null, "hole_polaron_mass_m_e": null, "mean_longitudinal_polar_phonon_meV": 73}, "structure": {"cell": {"a": 7.101, "b": 10.251, "c": 6.545}, "sites": [["Mg", "4a", 0, 0, 0], ["Al", "4c", 0.25, 0.25, 0.25], ["O", "8h", 0, 0.0722, 0.7062], ["H", "16j", 0.1081, 0.0927, 0.6216], ["F", "4e", 0, 0.25, 0.324], ["F", "16j", 0.2044, 0.1259, 0.0625]], "relaxed_in": "r²SCAN", "starting_structure": "a measured one from the Crystallography Open Database"}, "ground_state": {"method": "r²SCAN", "program": "dft", "energy_above_hull_meV_per_atom": 0, "magnetic_order": "none"}, "notes_on_the_results": {"notes": ["ε∞ is 1.97 and ε₀ is 5.11, and 1/ε∞ − 1/ε₀, as a mean over directions, is 0.309. The longitudinal polar modes that screen most lie between 35 and 92 meV.", "Electrons, at Γ: the conductivity mass is 0.55, and α uses ⟨√m⟩² = 0.55. Summed over the polar modes, α is 3.24, and with a mean phonon of 73 meV the length √(ħ/2mω) is 9.7 Å. The polaron is bound by 248 meV, and its mass is 1.1.", "Holes, at the zone-boundary point k = (0, 1, 0): the conductivity mass is 7.3, and α uses ⟨√m⟩² = 8.8. Summed over the polar modes, α is 12.77, and with a mean phonon of 73 meV the length √(ħ/2mω) is 2.4 Å. The polaron is bound by 1470 meV, and its mass is 6800. With the band's anisotropy, the coupling is taken to add to the polaron's mass as α = 15.51 would in a round band. By direction and band, the masses run from about 4.1 to 19 or more, so one mass stands for them only roughly. The polaron's binding and mass are unsure, since so strongly coupled a carrier may well trap itself and hop, which a large polaron's model doesn't describe. None of these numbers for the holes counts as a value, since in r²SCAN another valley at a point near k = (0, 0, 0.53), or a flat stretch of the band, lies within 0.05 eV of their edge, and the model leaves that out."]}, "run_times": {"this_property": ["r²SCAN DFPT Γ-point phonons, permittivity and Born charges with their ground state (26 atoms, 48 k-points, further k-points of its own for the field's response): 37 s on 16 vCPUs (AMD EPYC).", "r²SCAN single point with band energies, 2 runs (26 atoms, 48 k-points, bands at 56 k-points): 7 to 8 s each on 16 vCPUs (AMD EPYC).", "r²SCAN single point with band energies, 3 runs (26 atoms, 48 k-points): from 10 s (bands at 8 k-points) to 12 s (bands at 13 k-points) on 4 vCPUs (AMD EPYC), summing to 33 s.", "Together these used 16 vCPU-minutes."]}}